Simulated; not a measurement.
{"formula": "K3(B12H12)I", "space_group": "R-3m", "property": "elastic stiffness", "method": {"name": "r²SCAN, from the stresses under strains of about 1% with the atoms relaxed, at 0 K", "program": "dft", "known_error": "In our tests of r²SCAN on semiconductors and insulators without moments, the bulk modulus was typically 6% from the measured one (167 crystals), and the shear modulus 4%, mostly too high (57)."}, "notes": ["The constants are the independent ones, in Voigt's notation, with x along a and y in the plane of a and b.", "The first three moduli are a polycrystal's, as Hill's means of Reuss's and Voigt's bounds, and they give the sound speeds and the Debye temperature. The hydrostatic bulk modulus is a single crystal's, in the limit of zero pressure. The minimum conductivity is Cahill's estimate of what vibrations alone would carry in the same solid fully disordered, at high temperature, and isn't the crystal's.", "An elastically stable crystal can still have unstable vibrations.", "The values leave out spin–orbit coupling.", "The remaining notes are on the crystal's structure and ground state.", "The gap in r²SCAN is typically 20 to 30% too narrow, by our tests.", "With spin–orbit coupling a gap in r²SCAN is usually too narrow, so it needn't be nearer the real one than the gap without."], "values": {"bulk_modulus_GPa": 16.3, "shear_modulus_GPa": 9.6, "young_modulus_GPa": 24.1, "poisson_ratio": 0.25, "elastically_stable": true, "elastic_constants_GPa": {"C11": 27.9, "C12": 11.7, "C13": 10.8, "C33": 24.9, "C44": 13.8, "C14": 3.0}, "density_g_per_cm3": 1.91, "hydrostatic_bulk_modulus_GPa": 16.3, "bulk_modulus_bounds_GPa": [16.3, 16.3], "shear_modulus_bounds_GPa": [9.0, 10.3], "universal_anisotropy_index": 0.75, "bulk_over_shear_modulus": 1.7, "young_moduli_along_x_y_z_GPa": [20.0, 20.0, 19.0], "linear_compressibilities_along_x_y_z_per_TPa": [18.7, 18.7, 23.9], "longitudinal_sound_speed_km_per_s": 3.91, "transverse_sound_speed_km_per_s": 2.25, "mean_sound_speed_km_per_s": 2.49, "debye_temperature_K": 324, "minimum_lattice_thermal_conductivity_W_per_m_K": 0.89}, "structure": {"cell": {"a": 10.193, "c": 11.193}, "sites": [["K", "9d", 0.5, 0, 0.5], ["B", "18h", 0.0579, 0.9421, 0.3801], ["B", "18h", 0.0939, 0.9061, 0.5285], ["H", "18h", 0.0989, 0.9011, 0.2951], ["H", "18h", 0.1605, 0.8395, 0.55], ["I", "3a", 0, 0, 0]], "relaxed_in": "r²SCAN", "starting_structure": "a measured one from the Crystallography Open Database"}, "ground_state": {"method": "r²SCAN", "program": "dft", "energy_above_hull_meV_per_atom": 6, "magnetic_order": "none"}, "run_times": {"this_property": ["r²SCAN relaxation in a fixed cell for the elastic constants, 5 runs (28 atoms, 54 k-points): from 6 s (1 step) to 18 s (5 steps) on 16 vCPUs (AMD EPYC), summing to 66 s."]}}